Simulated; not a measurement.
{"formula": "K3Pm2DySe6", "space_group": "C2/m", "property": "relaxed structure and formation energy", "method": {"name": "r²SCAN+rVV10", "program": "our DFT code"}, "notes": ["A learned potential took the relaxation's first steps, and DFT finished it. No distortion of lower symmetry was looked for, except any that an order of spins or orbitals brings, so the crystal may be unstable against one.", "The hull is built from a list of measured and predicted phases of these elements, in the same method. Most of those were relaxed by a learned potential and then loosely by DFT, which in a few left the potential's cell as it was.", "The density takes Pm's mass number as 145.", "A label such as K1 counts that element's sites, in the structure's order.", "The formation energy is relative to bcc K, double hcp Pm, hcp Dy (taken without spin, though weak 5d moments would lower that metal by about 20 meV per atom in r²SCAN with 4f frozen) and trigonal Se.", "Our list of phases has no other structure of this formula, so none was compared.", "Pm and Dy are calculated as trivalent, with their 4f electrons held in the core, so those moments and levels are left out. Their PAW files are pslibrary's, regenerated with an added f projector that was set by agreement with VASP.", "Holding 4f in the core leaves false steps in formation energy from one lanthanide to the next. The energy above the hull mostly cancels these steps. A frozen 4f shell overstates the lanthanides' contraction. In our r²SCAN tests against measured cells, insulators' volumes were typically 2% too large with Pr or Nd and 1 to 2% too small with Dy to Tm, against 0.5% too large with Y, La or Lu.", "Promethium has no stable isotope, so this crystal is radioactive.", "The gap in r²SCAN+rVV10 is usually too narrow, but the 4f levels that are left out, above all Pr's and Tb's, can really lie inside a wide gap, and make the real one narrower still."], "structure": {"cell": {"a": 7.35, "b": 12.731, "c": 7.949, "beta": 107.96}, "sites": [["K", "2a", 0, 0, 0], ["K", "4g", 0, 0.332, 0], ["Pm", "4h", 0, 0.1665, 0.5], ["Dy", "2d", 0, 0.5, 0.5], ["Se", "4i", 0.2438, 0, 0.7114], ["Se", "8j", 0.2337, 0.3366, 0.711]], "relaxed_in": "r²SCAN+rVV10", "before_relaxation": {"source": "a calculated one from the Alexandria database", "space_group": "C2/m", "cell": {"a": 7.422, "b": 12.855, "c": 8.085, "beta": 107.83}, "sites": [["K", "2a", 0, 0, 0], ["K", "4g", 0, 0.3322, 0], ["Pm", "4h", 0, 0.1665, 0.5], ["Dy", "2d", 0, 0.5, 0.5], ["Se", "4i", 0.2423, 0, 0.7082], ["Se", "8j", 0.2329, 0.3364, 0.708]]}}, "values": {"formation_energy_eV_per_atom": -2.046, "energy_above_hull_meV_per_atom": 2, "band_gap_eV": 2.18, "gap_is_direct": false, "least_direct_gap_eV": 2.62, "density_g_per_cm3": 4.9, "volume_Å3_per_atom": 29.48, "magnetic_order_without_4f_moments": "none", "dimensions_of_bonding": 3, "is_polar": false, "nearest_neighbours_Å": {"Dy–Se": 2.88, "Pm–Se": 2.94, "K–Se": 3.27}, "neighbours": {"K1": "6 Se (4 at 3.27 and 2 at 3.32 Å) [KSe₆ octahedron, angles 79 to 101°]", "K2": "6 Se (4 at 3.27 and 2 at 3.31 Å) [KSe₆ octahedron, angles 79 to 100°]", "Pm": "6 Se (4 at 2.94 and 2 at 2.95 Å) [PmSe₆ octahedron, angles 85 to 93°]", "Dy": "6 Se at 2.88 Å [DySe₆ octahedron]", "Se1": "1 Dy at 2.88 Å, 2 Pm at 2.94 Å and 3 K (2 at 3.27 and 1 at 3.32 Å)", "Se2": "1 Dy at 2.88 Å, 2 Pm at 2.94 and 2.95 Å and 3 K (2 at 3.27 and 1 at 3.31 Å)"}, "lowest_mixture_of_other_formulas": [{"formula": "KPmSe2", "space_group": "R-3m", "share_of_atoms": 0.667, "formation_energy_eV_per_atom": -2.043, "structure_is_by_analogy": true}, {"formula": "KDySe2", "space_group": "R-3m", "share_of_atoms": 0.333, "formation_energy_eV_per_atom": -2.059, "structure_is_by_analogy": true}], "energy_above_that_mixture_meV_per_atom": 2}, "notes_on_the_results": {"notes": ["Through its 6 Se, Pm shares edges with 3 Pm and 3 Dy. Through its 6 Se, Dy shares edges with 6 Pm. That count leaves out K.", "No moments survive from a start with parallel spins.", "The band gap is indirect, from Γ to the zone-boundary point k = (0, 1, 0). The least direct gap lies at a point near k = (0, 0.85, 0). Here k is in the reciprocal axes of the conventional cell."], "on_the_method": {"known_error": "On compounds with a large volume per atom in our tests, it missed measured formation enthalpies by 0.06 eV per atom and volumes by 1.7% on average. Its competing phases and elements may have used any of our builds. Put on one zero, their energies agreed within 0.13 meV per atom in nine of ten, but about one magnetic run in fifty ended in another state."}}, "run_times": {"relaxation_and_ground_state": ["The learned potential PET-OMat, first guess at the structure, which DFT may not use (12 atoms): 13 s on 4 vCPUs (AMD EPYC).", "Our DFT code, r²SCAN+rVV10 single point (12 atoms, 3×3×3 k-mesh, spin-polarised): 22 s on 4 vCPUs (Intel Xeon).", "Our DFT code, r²SCAN+rVV10 single point (12 atoms, 108 k-points): 10 s on 16 vCPUs (Intel Xeon).", "Our DFT code, r²SCAN+rVV10 relaxation (12 atoms, 3×3×3 k-mesh, 5 steps): 10 s on 16 vCPUs (Intel Xeon).", "Our DFT code, r²SCAN+rVV10 single point with band energies, 3 runs (12 atoms, 3×3×3 k-mesh): from 7 s (bands at 30 k-points) to 11 s (bands at 69 k-points) on 16 vCPUs (Intel Xeon), summing to 26 s.", "Together these used 15 vCPU-minutes."]}}